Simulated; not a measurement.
{"formula": "Co8N", "space_group": "Fm-3m", "property": "phonon-limited electrical resistivity", "method": {"name": "Harmonic phonons and their coupling to each spin's electrons by linear response in PBEsol, without spin–orbit coupling, and then the Boltzmann equation with the spins held in the ground state's order, whose result our own script scales to the converged plasma energies", "program": "dft", "known_error": "It leaves out magnons and disorder of the spins, and in our tests it gave 0.24 to 0.79 times the measured resistivities of seven magnets that are ordered at 300 K, and Fe's current a polarisation of 21%, against 77% measured in a film (arXiv:2412.20531)."}, "notes": ["The mesh of phonons stands for a supercell 12 Å wide.", "The current is shared between the spins by Ziman's formula, as if only phonons scattered, and no collision flipped a spin.", "Magnons and disorder of the spins are left out. They add to the resistivity and mix the two spins' currents, the more so the nearer the ordering temperature is, which isn't calculated here.", "A magnet's phonons are interpolated plainly, with no correction from the mesh for the Fermi surface, which can put λ a fifth or more off.", "These numbers are for spins that are held in order, which can itself make directions differ. If the real crystal orders only below 300 K, or not at all, then at 300 K its current isn't polarised, and any disordered moments may scatter more than the phonons do.", "It's in PBEsol since we don't run r²SCAN's linear response on magnets.", "The remaining notes are on the crystal's structure and ground state.", "r²SCAN can give a metal moments that are too large, or that the real one lacks, and can choose the wrong order.", "r²SCAN puts the magnetic metals Cr, Fe and Co too low in energy beside many of their compounds, so this crystal's energy above the hull may be too high."], "caution": "Some of these results are doubtful; see the notes after them.", "structure": {"cell": {"a": 7.171}, "sites": [["Co", "8c", 0.25, 0.25, 0.25], ["Co", "24e", 0.2617, 0, 0], ["N", "4a", 0, 0, 0]], "relaxed_in": "r²SCAN", "starting_structure": "a calculated one from the Open Quantum Materials Database"}, "values": {"resistivity_300K_microohm_cm": 25, "current_weighted_mean_free_path_300K_nm": 6.1, "currents_spin_polarisation_towards_the_majority_percent": 12, "carriers_by_spin": {"majority": {"plasma_energy_eV": 2.1, "states_at_fermi_level_per_eV_per_atom": 0.23, "electron_phonon_coupling_lambda": 0.19, "transport_electron_phonon_coupling": 0.2}, "minority": {"plasma_energy_eV": 3.1, "states_at_fermi_level_per_eV_per_atom": 0.79, "electron_phonon_coupling_lambda": 0.52, "transport_electron_phonon_coupling": 0.52}}}, "ground_state": {"method": "r²SCAN", "program": "dft", "energy_above_hull_meV_per_atom": 86, "magnetic_order": "ferromagnetic"}, "notes_on_the_results": {"notes": ["The values aren't for the structure given, but for the one to which it relaxes again in PBEsol, where its volume is 3.4% smaller. The moments within its atoms' spheres are 21% below the ground state's, and its net moment is 11.01 μB per formula unit, against the ground state's 13.44.", "Any mean free path isn't scaled to the converged plasma energies, and its convergence wasn't checked. With an eighth of the points on the mesh for the Fermi surface, the resistivity differs by 2%. For any spin that carries much of the current, the full mesh's density of states is within 3% of the converged one. The phonons' own mesh wasn't refined. At q = (0.5, 0.5, 0.5) in the reciprocal axes of the cell that is given, where a distortion would double the primitive cell, the phonons are merely interpolated, so an instability there could be missed."]}, "run_times": {"this_property": ["PBEsol single point, 2 runs (9 atoms, spin-polarised): 7 s (5×5×5 k-mesh) and 13 s (1,024 k-points) on 4 vCPUs (Intel Xeon).", "PBEsol relaxation (9 atoms, 432 k-points, spin-polarised, 6 steps): 14 s on 4 vCPUs (Intel Xeon).", "PBEsol DFPT electron–phonon coupling with its ground state and Boltzmann resistivity (9 atoms, 432 k-points, 16-point q-mesh, 8,192-point fine k- and q-mesh, spin-polarised): 26 min on 60 vCPUs (Intel Xeon).", "Together these used 26 vCPU-hours."]}}